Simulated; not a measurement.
{"formula": "Zn4Si2O7(OH)2·H2O", "space_group": "Imm2", "property": "relaxed structure and ground state", "method": {"name": "revPBE", "program": "dft", "in_general": "The crystal is relaxed with density functional theory in a plane-wave PAW code, using revPBE, a GGA functional, with spin. DFT starts from a learned potential's guess (PET-MAD or PET-OMat) where that lies near the starting structure, and from the starting structure too where the guess goes far. A few collinear magnetic orders are tried wherever a moment survives, and the relaxation keeps the starting symmetry unless such an order lowers it. All this is at 0 K, for perfectly ordered crystals, without zero-point energy, spin–orbit coupling, a Hubbard U or long-range dispersion forces."}, "notes": ["Its formula, as written here, counts as 2 formula units."], "structure": {"cell": {"a": 8.635, "b": 10.908, "c": 5.236}, "sites": [["Zn", "8e", 0.2007, 0.1646, 0], ["H", "4c", 0.3708, 0, 0.166], ["H", "4c", 0.4127, 0, 0.6466], ["Si", "4d", 0, 0.1471, 0.5064], ["O", "2a", 0, 0, 0.5822], ["O", "2b", 0, 0.5, 0.0282], ["O", "4c", 0.2979, 0, 0.0242], ["O", "4d", 0, 0.1696, 0.196], ["O", "8e", 0.1578, 0.2059, 0.6355]], "relaxed_in": "revPBE", "starting_structure": "a measured one from the Crystallography Open Database", "before_relaxation": {"space_group": "Imm2", "cell": {"a": 8.367, "b": 10.73, "c": 5.115}, "sites": [["Zn", "8e", 0.2047, 0.1613, 0], ["H", "4c", 0.374, 0, 0.1904], ["H", "4c", 0.4256, 0, 0.6432], ["Si", "4d", 0, 0.1465, 0.5076], ["O", "2a", 0, 0, 0.5912], ["O", "2b", 0, 0.5, 0.0195], ["O", "4c", 0.305, 0, 0.041], ["O", "4d", 0, 0.1669, 0.1938], ["O", "8e", 0.1602, 0.2055, 0.6362]]}}, "values": {"volume_Å3_per_atom": 12.33, "density_g_per_cm3": 3.24, "formation_energy_eV_per_atom": -1.61, "band_gap_eV": 3.24, "least_direct_gap_eV": 3.41, "magnetic_order": "none"}, "measured": ["Measured at an unlisted temperature: a = 8.367 Å, b = 10.730 Å and c = 5.115 Å (Zeitschrift für Kristallographie, 1977; COD 9008269). The relaxed volume is 7.4% larger. In the measured cell, the relaxed fractional coordinates put every atom within 0.12 Å of its measured place."], "notes_on_the_results": {"notes": ["Relaxed Zn₄Si₂O₇(OH)₂·H₂O (its formula unit is taken as Zn₂H₂SiO₅): space group Imm2, 20 atoms in the primitive cell, 12.33 Å³ per atom, 3.24 g/cm³", "Neighbours: Zn has 4 O (1 at 1.99, 2 at 2.00 and 1 at 2.02 Å) [ZnO₄ tetrahedron]. H1 and H2 have 1 O at 0.97 to 0.98 Å, and face 1 O at 2.20 to 2.21 Å (O–H···O 156 to 170°). Si has 4 O (1 at 1.64 and 3 at 1.65 Å) [SiO₄ tetrahedron, angles 106 to 113°]. O1 has 2 Si at 1.65 Å (152° apart). O2 has 2 H at 0.98 Å (101° apart). O3 has 1 H at 0.97 Å and 2 Zn at 1.99 Å (Zn–O–Zn 129°). O4 and O5 have 1 Si at 1.64 to 1.65 Å and 2 Zn at 2.00 to 2.02 Å. The shortest Zn–Si distance is 3.12 Å, Si–Si 3.21 Å and Zn–Zn 3.32 Å.", "Formation energy: −1.610 eV per atom, from hcp Zn (space group P6_3/mmc), H₂ molecules, Si (space group Fd-3m) and O₂ molecules.", "Magnetism: no moments survive from a start with parallel spins.", "Band gap (revPBE): 3.24 eV, indirect, from the zone-boundary point k = (0, 0.5, 0.5) to Γ. The least direct gap is 3.41 eV, at Γ. Here k is in the reciprocal axes of the conventional cell."]}, "run_times": {"this_calculation": ["revPBE single point (20 atoms, 45 k-points, spin-polarised): 15 s on 4 vCPUs (AMD EPYC).", "revPBE relaxation (20 atoms, 45 k-points, 13 steps): 97 s on 4 vCPUs (AMD EPYC).", "revPBE relaxation (20 atoms, 192 k-points, 2 steps): 8 s on 16 vCPUs (AMD EPYC).", "revPBE single point with band energies, 2 runs (20 atoms, 45 k-points): 9 s (bands at 16 k-points) and 41 s (bands at 52 k-points) on 4 vCPUs.", "Together these used 13 vCPU-minutes."]}}